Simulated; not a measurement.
{"formula": "Ca2MgSi2O7", "space_group": "P2_1/c", "property": "effective masses", "method": {"name": "r²SCAN without spin–orbit coupling or phonons, as the bare bands' conductivity masses, averaged over each edge's carriers at 300 K", "program": "The DFT code and BoltzTraP2 26.3.1", "known_error": "We have no test on bands as narrow as its holes', whose masses depend strongly on the functional, and whose real carriers often hop as small polarons, while in our tests the electrons' masses of 12 semiconductors were 8% off HSE06's."}, "notes": ["A carrier's mass is the harmonic mean over directions.", "The distance to the next band is the least at one k-point, among the states within 0.1 eV of the edge.", "A density-of-states mass gives the effective density of states at 300 K, and can lie under the conductivity mass where a band isn't parabolic.", "The remaining notes are on the crystal's structure and ground state.", "The gap in r²SCAN is typically 20 to 30% too narrow, by our tests."], "values": {"electron_mass_mₑ": 0.48, "electron_masses_by_direction_mₑ": {"at 15° from a": 0.45, "along b": 0.47, "at 15° from the normal to the ab plane": 0.52}, "electron_density_of_states_mass_mₑ": 0.47, "effective_density_of_conduction_states_at_300_K_per_cm3": 8.2e+18, "conduction_bottom_at": "Γ", "distance_to_the_next_conduction_band_eV": 1.55, "hole_mass_mₑ": 6.3, "hole_masses_by_direction_mₑ": {"along c": 3.1, "along b": 8.1, "normal to the bc plane": 37}, "hole_density_of_states_mass_mₑ": 5.5, "effective_density_of_valence_states_at_300_K_per_cm3": 3.2e+20, "valence_top_at": "Γ", "distance_to_the_next_valence_band_eV": 0.0}, "structure": {"cell": {"a": 9.122, "b": 7.71, "c": 9.826, "beta": 121.43}, "sites": [["Ca", "4e", 0.0702, 0.2175, 0.026], ["Ca", "4e", 0.4187, 0.5536, 0.6987], ["Mg", "4e", 0.2155, 0.6052, 0.8882], ["Si", "4e", 0.1607, 0.541, 0.2878], ["Si", "4e", 0.3864, 0.2295, 0.4181], ["O", "4e", 0.0045, 0.0619, 0.6404], ["O", "4e", 0.1426, 0.5512, 0.4442], ["O", "4e", 0.179, 0.7287, 0.2243], ["O", "4e", 0.2503, 0.095, 0.2837], ["O", "4e", 0.3404, 0.0705, 0.8408], ["O", "4e", 0.3745, 0.2266, 0.5759], ["O", "4e", 0.432, 0.6856, 0.0671]], "relaxed_in": "r²SCAN", "starting_structure": "a calculated one from the Materials Project"}, "ground_state": {"method": "r²SCAN", "program": "dft", "energy_above_hull_meV_per_atom": 20, "magnetic_order": "none"}, "run_times": {"this_property": ["r²SCAN single point with band energies, 6 runs (48 atoms, 3×3×3 k-mesh): from 17 s (bands at 32 k-points) to 1.7 min (bands at 320 k-points) on 16 vCPUs (AMD EPYC), summing to 7.0 min.", "BoltzTraP2, band interpolation and Boltzmann transport (48 atoms, 11 bands, 364 irreducible k-points): 15 s on 4 vCPUs (AMD EPYC).", "Together these used 1.9 vCPU-hours."]}}